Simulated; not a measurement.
{"formula": "CaIn5O8", "space_group": "F-43m", "property": "surface energy and work function", "of": {"face": "(1 1 0)", "termination": "half a plane of O, with half a plane of In at 0.16 Å, half a plane of O at 0.33 Å and CaIn3O4 at 1.78 Å beneath it as cut"}, "method": {"name": "r²SCAN on a slab", "program": "dft", "known_error": "In our r²SCAN tests, work functions were 0.2 eV too low on average and up to 0.7 (37 faces of 16 crystals), and five elements' mean surface energies within 21% of measurement; compounds' are untested."}, "notes": ["The surface stress is rough: in our test on one face of a metal, it went from 0.8 to 1.9 N/m with the mesh and the thickness.", "The cut isn't flat, but goes round some atoms.", "The cut breaks 13.1 In–O (2.23 Å) and 3.3 Ca–O (2.24 Å) bonds per nm², for the two new faces together.", "The slab is bare and stoichiometric. A learned potential (PET-OMat) chose its cut and starting positions, from which r²SCAN relaxed it. A reconstruction may have been missed, and no other thickness was tried."], "caution": "Some of these results are doubtful; see the notes after them.", "structure": {"cell": {"a": 9.276}, "sites": [["Ca", "4a", 0, 0, 0], ["In", "4c", 0.25, 0.25, 0.25], ["In", "16e", 0.6262, 0.6262, 0.6262], ["O", "16e", 0.386, 0.386, 0.386], ["O", "16e", 0.8608, 0.8608, 0.8608]], "relaxed_in": "r²SCAN", "starting_structure": "a calculated one from the Alexandria database", "slab": {"atoms": 56, "thickness_A": 13.1, "surface_cell": {"a": 6.56, "b": 9.28, "gamma": 90.0}}}, "values": {"surface_energy_J_per_m2": 1.08, "work_function_eV": 4.35, "tensile_surface_stress_averaged_over_directions_N_per_m": 1.1, "outer_atoms_move_out_from_slab_middle_A": {"O": -0.75}}, "ground_state": {"method": "r²SCAN", "program": "dft", "energy_above_hull_meV_per_atom": 56, "magnetic_order": "none"}, "notes_on_the_results": {"notes": ["Relaxing forms new Ca–O bonds of 2.40 Å in place of severed ones.", "It moves O atoms by up to 1.2 Å, so the values are of a face that has rearranged, and may no longer end as it was cut.", "Another cut of this face gives 1.08 J/m².", "The remaining notes are on the crystal's structure and ground state.", "The ground state's Fermi level lies about 2.3 eV above a gap of about 1.2 eV, with 1 electron between them for every 14 atoms, and about 0.7 eV below a gap of about 0.4 eV, with 1 hole between them for every 14 atoms."]}, "run_times": {"this_property": ["The learned potential PET-OMat, first guess at the structure, which DFT may not use (14 atoms): 11 s on 4 vCPUs (Intel Xeon).", "The learned potential PET-OMat, screening and relaxations of candidate slabs, 3 runs (at most 112 atoms): from 2.2 min (1 face) to 7.0 min (7 faces) on 16 vCPUs (AMD EPYC), summing to 13 min.", "r²SCAN relaxation in a fixed cell, 5 runs (cell with vacuum): from 15 s (28 atoms, 36 k-points, 4 steps) to 1.8 min (56 atoms, 24 k-points, 5 steps) on 16 vCPUs (AMD EPYC), summing to 6.5 min.", "r²SCAN single point, 6 runs: from 17 s (28 atoms, 81 k-points, cell with vacuum) to 2.6 min (28 atoms, 585 k-points) on 16 vCPUs (AMD EPYC), summing to 10 min.", "r²SCAN single point, 2 runs (14 atoms): 2.1 min (1,053 k-points) and 4.0 min (1,080 k-points) on 4 vCPUs (AMD EPYC).", "r²SCAN single point (28 atoms, 504 k-points): 2.9 min on 4 vCPUs (Intel Xeon 6975P-C).", "r²SCAN single point with band energies, 3 runs (cell with vacuum): from 19 s (28 atoms, 81 k-points, bands at 7 k-points) to 1.9 min (56 atoms, 54 k-points, bands at 14 k-points) on 16 vCPUs (AMD EPYC), summing to 3.9 min.", "Together these used 9.6 vCPU-hours.", "These runs were for 5 cuts of its faces together."]}}